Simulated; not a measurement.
{"subject": "Diffusion of one Sn adatom on W(100)", "series": ["Adatoms on W(100), in which the adatom changes", "Sn adatoms on metals' bcc (100) faces, in which the substrate's metal changes"], "substrate": "The cell has W₉₆ and one adatom, in 12.65 × 12.65 Å at 90°, and is 23.4 Å high. It was cut from the bcc crystal (a = 3.162 Å in r²SCAN+rVV10), and its lowest 32 atoms are held. The clean slab was relaxed in each semilocal method, also from one random shake, after which it distorted by up to 0.27 Å in r²SCAN+rVV10 (which lowers the cell by 1.60 eV). Each method keeps its own lowest structure, and the others' began from r²SCAN+rVV10's. No other reconstruction was tried, whatever the real face does.", "method": {"r²SCAN+rVV10": "Plane-wave PAW in the DFT code, with a cutoff of 450 eV (the middle of a smooth one), 3 × 3 k-points centred on Γ, Gaussian smearing of 0.15 eV extrapolated to zero, and a dipole correction. Sites and saddles were run without spin, unless a test of each found a lower magnetic state. Each site and saddle is converged to 0.03 eV/Å on DFT's own forces, and each saddle's DFT curvature along its path is negative or nearly zero, unless a doubt says otherwise. Forces had an SCF tolerance of 1e-6 eV an atom, which is looser than the default. Each energy had the default, and the program's search for lower electronic states. In a magnetic slab that search keeps the order of the slab's moments.", "PBEsol": "Converged in the same way at its own lattice constant (-0.2%), with a cutoff of 420 eV. Its points began at r²SCAN+rVV10's, and it had no search of its own for other sites or paths.", "RPBE": "Converged in the same way at its own lattice constant (+1.1%), with a cutoff of 420 eV. Its points began at r²SCAN+rVV10's, and it had no search of its own for other sites or paths.", "search": "The learned potential PET-MAD-S v1.6.0 and then PET-OMat-S v1.0.0 and then PET-OMAD-S v1.0.0, corrected to this case's 74 r²SCAN+rVV10 points, proposed the structures. From 9 unlike places it found 3 sites and traced 42 paths between sites, and 8 exchanges with one surface atom, of which DFT followed the lowest if it came within about 0.6 eV of the hops. Every energy here is DFT's, but which sites a saddle joins, and the stability of each point in other directions, rest on that corrected potential.", "left_out": "The energies have no zero-point or thermal part, and no spin–orbit coupling. The cell is neutral, and the surface has no defects but those named."}, "known_errors": ["Against 87 measured barriers on flat faces, mostly of metals, r²SCAN+rVV10's median error is 26% (0.08 eV), more often too high than too low, which misses our mark of 20%. Between cases that share an adatom or a substrate and differ by over 0.1 eV, it has the right order in 169 of 186 pairs, with a mean error of 47% of the mean difference. The measurements have errors too, and those of different laboratories sometimes differ severalfold. On the 67 that all three have, the median errors are 25% in r²SCAN+rVV10, 26% in PBEsol and 19% in RPBE.", "Against 26 measured adsorption energies of metal atoms, nearly all on metals, r²SCAN+rVV10's median error is 26% (0.53 eV; always guessing the measured median gives 15%), and it binds too strongly in 21. That misses our mark of 10%.", "A harder search from other starts, begun on another potential, was made for 24 random cases of this sort. It changed none of 31 barriers by over 0.03 eV, and 2 more had a value in only one of the searches. Rearranged structures are only met by chance, and it met one over 0.1 eV below the usual search's lowest in 1 of those cases. In one its lowest site was 1.6 eV (20%) higher.", "In 15 random cases on flat metals, two more layers with a finer k-mesh and more vacuum changed barriers by a mean of 0.01 eV (2% of their mean size) and at most 0.03 eV, and adsorption energies by a mean of 0.04 eV (1% or less of their mean size) and at most 0.14 eV. In 1 case the larger cell gave no barrier. In one more the two cells' lowest sites were unlike structures, 2.8 eV apart.", "In 11 random cases on flat metals, a wider cell changed barriers by a mean of 0.01 eV (3% of their mean size) and at most 0.07 eV, and adsorption energies by a mean of 0.04 eV (1% of their mean size) and at most 0.11 eV. In one more the two cells' lowest sites were unlike structures, 1.1 eV apart."], "meanings": "An adsorption energy is from the clean slab and the free atom, and is negative where the atom binds. A barrier for hopping is the highest saddle on the lowest route that was found from the adatom's lowest site to a copy of it, less that site's energy. A structure counts as rearranged, and not as a site, if an atom of the slab has left its place, or if the adatom lies over 2 Å below where it would touch the slab from above (by covalent radii). In an exchange the adatom takes a surface atom's place, and that atom becomes the adatom. Its barrier also counts from the lowest site.", "doubts": ["Some of these results are doubtful; see the notes after them."], "energies_eV": {"barrier for hopping, in the easiest direction": {"r²SCAN+rVV10": 1.271, "PBEsol": 1.23, "RPBE": 1.022}, "barrier for exchange with a surface atom": {"r²SCAN+rVV10": 1.983, "PBEsol": 1.702, "RPBE": 1.692}, "adsorption energy": {"r²SCAN+rVV10": -5.573, "PBEsol": -5.544, "RPBE": -4.544}, "energy after an exchange, from the adatom's lowest site": {"r²SCAN+rVV10": 1.27}}, "agreement_between_methods": ["The barrier for hopping spans 0.249 eV among these 3 methods, or 21% of their mean size.", "The adsorption energy spans 1.029 eV among these 3 methods, or 20% of their mean size.", "Of the easiest hop and exchange, the easiest hop is lower in r²SCAN+rVV10, PBEsol and RPBE.", "They agree on the sign of each energy that more than one of them gives."], "rates_per_second": {"about": "At 25, 100, 250 and 400 °C, for crossing one copy of that saddle from the site that its barrier counts from, by transition-state theory with no tunnelling or recrossing. Every method takes r²SCAN+rVV10's prefactors, which treat the adatom alone, on a held slab, as a quantum harmonic oscillator. The prefactors haven't been checked against measurements, and an error of 0.1 eV in a barrier changes a rate 49-fold at 25 °C and 5.6-fold at 400 °C.", "hopping, in the easiest direction": {"prefactor": "4.6e12, 4.6e12, 4.5e12, 4.5e12 (from vibrations of 3.6, 3.6 and 4.2 THz at the site, and 3.2 and 3.8 THz across the saddle)", "r²SCAN+rVV10": "1.5e-9, 3.1e-5, 2.6e0, 1.4e3", "PBEsol": "7.4e-9, 1.1e-4, 6.4e0, 2.8e3", "RPBE": "2.4e-5, 7.2e-2, 6.5e2, 1.0e5", "fastest_over_slowest": "1.6e4, 2.3e3, 2.5e2, 73"}, "exchange with a surface atom": {"prefactor": "4.6e12, 4.6e12, 4.5e12, 4.5e12 (assumed to be that for hopping in the easiest direction, so these rates may be tenfold off or more)", "r²SCAN+rVV10": "1.4e-21, 7.5e-15, 3.6e-7, 6.4e-3", "PBEsol": "7.8e-17, 4.7e-11, 1.8e-4, 8.2e-1", "RPBE": "1.2e-16, 6.4e-11, 2.3e-4, 9.7e-1", "fastest_over_slowest": "8.3e4, 8.5e3, 6.4e2, 1.5e2"}}, "routes_in_r²SCAN+rVV10": {"barrier for hopping, in the easiest direction": "Routes of this height span the whole plane. On the corrected potential one of them has 4 moves, of 0.1, 3.0, 3.0 and 0.1 Å, and advances by (-3.2, -3.2) Å. A move of under 0.3 Å is the surface's own rearrangement, such as a dimer's flip.", "barrier for exchange with a surface atom": "On the corrected potential the W atom that is pushed out ends 4.8 Å from where the adatom was."}, "sites_and_saddles_in_r²SCAN+rVV10": {"lowest site": {"place": "a fourfold hollow", "nearest_neighbours_A": "2 W at 2.82, 2 W at 2.83, 1 W at 3.04", "height_over_the_clean_slab's_outermost_atom_A": 1.59, "most_displaced_atom_of_the_slab": "W, by 0.56 Å", "adatom's_Bader_charge_e": -0.37, "adatom's_Hirshfeld_moment_muB": 0.0, "cell's_moment_muB": 0.82, "change_in_the_work_function_eV": -0.02, "atoms_around_the_adatom_A": "Sn 0.00 0.00 0.00; W 1.63 -1.63 -1.62; W -1.67 1.66 -1.56; W -1.50 -1.81 -1.58; W 1.81 1.50 -1.58; W 0.07 -0.08 -3.04"}, "saddle of the hop": {"energy_over_the_lowest_site_eV": 1.271, "place": "a bridge", "nearest_neighbours_A": "2 W at 2.74", "height_over_the_clean_slab's_outermost_atom_A": 2.1, "most_displaced_atom_of_the_slab": "W, by 0.05 Å", "adatom's_Bader_charge_e": -0.14, "adatom's_Hirshfeld_moment_muB": -0.02, "cell's_moment_muB": 13.43, "change_in_the_work_function_eV": 0.04, "adatom's_rough_share_of_the_motion_along_the_path": 0.98, "atoms_around_the_adatom_A": "Sn 0.00 0.00 0.00; W -0.20 1.77 -2.08; W 0.20 -1.77 -2.08; W 2.93 -1.40 -2.08; W -2.93 1.40 -2.08; W 1.55 0.03 -3.59; W -1.55 -0.03 -3.59; W 3.34 1.42 -2.10; W -3.34 -1.42 -2.10"}, "saddle of the exchange": {"energy_over_the_lowest_site_eV": 1.983, "nearest_neighbours_A": "1 W at 2.80, 1 W at 2.82, 2 W at 3.00, 2 W at 3.25", "height_over_the_clean_slab's_outermost_atom_A": 0.83, "most_displaced_atom_of_the_slab": "W, by 2.33 Å, with its neighbours 1 W at 2.49, 1 W at 2.62, 1 W at 2.63, 1 W at 2.68 Å", "adatom's_Bader_charge_e": -0.15, "adatom's_Hirshfeld_moment_muB": 0.0, "cell's_moment_muB": 13.35, "change_in_the_work_function_eV": -0.04, "adatom's_rough_share_of_the_motion_along_the_path": 0.52, "atoms_around_the_adatom_A": "Sn 0.00 0.00 0.00; W -1.98 -1.97 0.16; W 1.08 1.08 -2.37; W 2.85 -0.40 -0.85; W -0.40 2.85 -0.85; W 1.05 -2.08 -2.27; W -2.08 1.06 -2.26; W 2.46 2.47 -0.83; W -2.07 -2.07 -2.32; W -0.39 -3.83 -0.80; W -3.84 -0.38 -0.79; W -0.51 -0.50 -3.90"}, "end of the exchange": {"energy_over_the_lowest_site_eV": 1.27, "nearest_neighbours_A": "1 W at 2.81, 1 W at 2.89, 2 W at 3.00, 1 W at 3.09, 2 W at 3.17, 2 W at 3.29", "height_over_the_clean_slab's_outermost_atom_A": 0.51, "most_displaced_atom_of_the_slab": "W, by 2.91 Å, with its neighbours 1 W at 2.51, 2 W at 2.55, 1 Sn at 2.81, 1 W at 2.96 Å", "place": "in the place of the atom that it pushed out", "adatom's_Bader_charge_e": 0.0, "adatom's_Hirshfeld_moment_muB": 0.0, "cell's_moment_muB": 0.56, "change_in_the_work_function_eV": -0.27, "atoms_around_the_adatom_A": "Sn 0.00 0.00 0.00; W -1.88 -1.88 0.94; W 1.47 1.47 -2.00; W 1.49 -1.69 -1.97; W -1.69 1.49 -1.97; W -1.66 -1.66 -2.00; W -0.18 -3.13 -0.48; W -3.13 -0.18 -0.48; W 0.07 3.25 -0.52; W 3.25 0.07 -0.52; W -0.10 -0.10 -3.56; W 2.91 2.91 -0.53"}, "other site 1": {"energy_over_the_lowest_site_eV": 0.0, "place": "a fourfold hollow", "nearest_neighbours_A": "2 W at 2.82, 2 W at 2.83, 1 W at 3.04", "height_over_the_clean_slab's_outermost_atom_A": 1.59, "most_displaced_atom_of_the_slab": "W, by 0.23 Å", "adatom's_Bader_charge_e": -0.37, "adatom's_Hirshfeld_moment_muB": 0.0, "cell's_moment_muB": 0.81, "change_in_the_work_function_eV": -0.02, "atoms_around_the_adatom_A": "Sn 0.00 0.00 0.00; W -1.63 1.63 -1.62; W 1.66 -1.67 -1.56; W -1.82 -1.50 -1.58; W 1.50 1.82 -1.58; W -0.08 0.08 -3.04"}, "other site 2": {"energy_over_the_lowest_site_eV": 0.0, "place": "0.3 Å from a fourfold hollow", "nearest_neighbours_A": "2 W at 2.82, 2 W at 2.83, 1 W at 3.04", "height_over_the_clean_slab's_outermost_atom_A": 1.59, "most_displaced_atom_of_the_slab": "W, by 0.42 Å", "adatom's_Bader_charge_e": -0.37, "adatom's_Hirshfeld_moment_muB": 0.0, "cell's_moment_muB": 0.81, "change_in_the_work_function_eV": -0.02, "atoms_around_the_adatom_A": "Sn 0.00 0.00 0.00; W -1.63 -1.63 -1.62; W 1.67 1.66 -1.56; W 1.50 -1.81 -1.58; W -1.81 1.50 -1.58; W -0.07 -0.07 -3.04"}}, "clean_surface": {"work_function_eV": {"r²SCAN+rVV10": 4.43, "PBEsol": 4.42, "RPBE": 4.17}, "top_layer's_d_band_centre_from_the_Fermi_level_eV": {"r²SCAN+rVV10": {"W": 0.11}}, "largest_Hirshfeld_moment_of_an_atom_muB": {"r²SCAN+rVV10": 0.47, "PBEsol": 0.0, "RPBE": 0.0}}, "free_atom": {"moment_muB": {"r²SCAN+rVV10": 2.0, "PBEsol": 2.0, "RPBE": 2.0}, "has_fractional_occupations_in": ["PBEsol"]}, "notes_on_the_results": {"doubts": ["At the lowest site an atom far from the adatom has moved by 0.5 Å, so its energy probably depends on the cell's size.", "At the saddle of the exchange an atom far from the adatom has moved by 0.4 Å, so its energy probably depends on the cell's size.", "At the end of the exchange an atom far from the adatom has moved by 0.4 Å, so its energy probably depends on the cell's size.", "At the other site 2 an atom far from the adatom has moved by 0.4 Å, so its energy probably depends on the cell's size.", "For the clean slab, the program warned in r²SCAN+rVV10 that a lower electronic state was seen but not reached.", "The clean slab is magnetic in r²SCAN+rVV10 (up to 0.47 μB on an atom), but not in PBEsol and RPBE. That magnetism may be an error of the functional, which its values then carry."]}, "run_times": ["r²SCAN+rVV10 relaxation of a bulk metal in the DFT code (1 atoms): 9 s on 8 vCPUs (AMD EPYC).", "r²SCAN+rVV10 relaxation of a clean slab (96 atoms): 1,709 s on 16 vCPUs (AMD EPYC).", "search for sites and paths on the learned potential PET-MAD-S v1.6.0 (97 atoms): 298 s on 8 vCPUs (AMD EPYC).", "r²SCAN+rVV10 single points that steer the search in the DFT code, 10 runs (97 atoms): 10 to 22 s each on one H100.", "search for sites and paths on the learned potential PET-OMat-S v1.0.0, corrected to the DFT points so far, 7 runs (97 atoms): 214 to 1,002 s each on 8 vCPUs (AMD EPYC, Intel Xeon).", "r²SCAN+rVV10 points that settle a minimum, and its search for lower states, in the DFT code, 5 runs (97 atoms): 124 to 186 s each on one H100.", "r²SCAN+rVV10 points that settle a saddle, and its search for lower states, in the DFT code, 9 runs (97 atoms): 157 to 352 s each on one H100.", "r²SCAN+rVV10 single point of a clean slab, with the search for lower states, in the DFT code (96 atoms): 4,902 s on 16 vCPUs (AMD EPYC).", "r²SCAN+rVV10 states of a free atom in the DFT code (1 atoms): 148 s on 8 vCPUs (AMD EPYC).", "r²SCAN+rVV10 single points for the adatom's vibrations in the DFT code, 5 runs (97 atoms): 49 to 68 s each on one H100.", "PBEsol relaxation of a bulk metal in the DFT code (1 atoms): 8 s on 8 vCPUs (AMD EPYC).", "PBEsol relaxation of a clean slab, 2 runs (96 atoms): 51 to 537 s each on 16 vCPUs (AMD EPYC).", "PBEsol single point of a clean slab, with the search for lower states, in the DFT code (96 atoms): 509 s on 16 vCPUs (AMD EPYC).", "PBEsol states of a free atom in the DFT code (1 atoms): 70 s on 8 vCPUs (AMD EPYC).", "PBEsol points that settle a minimum, and its search for lower states, in the DFT code, 4 runs (97 atoms): 36 to 61 s each on one H100.", "PBEsol points that settle a saddle, and its search for lower states, in the DFT code, 6 runs (97 atoms): 45 to 52 s each on one H100.", "RPBE relaxation of a bulk metal in the DFT code (1 atoms): 7 s on 8 vCPUs (AMD EPYC).", "RPBE relaxation of a clean slab, 2 runs (96 atoms): 40 to 506 s each on 16 vCPUs (AMD EPYC).", "RPBE single point of a clean slab, with the search for lower states, in the DFT code (96 atoms): 444 s on 16 vCPUs (AMD EPYC).", "RPBE states of a free atom in the DFT code (1 atoms): 39 s on 8 vCPUs (AMD EPYC).", "RPBE points that settle a minimum, and its search for lower states, in the DFT code, 4 runs (97 atoms): 40 to 60 s each on one H100.", "RPBE points that settle a saddle, and its search for lower states, in the DFT code, 6 runs (97 atoms): 40 to 64 s each on one H100.", "search for sites and paths on the learned potential PET-OMAD-S v1.0.0, corrected to the DFT points so far, 5 runs (97 atoms): 974 to 1,818 s each on 16 vCPUs (AMD EPYC, Intel Xeon)."]}